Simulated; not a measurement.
{"material": "amorphous Fe₅₆P₁₈Si₁₆Ta₁₀", "nominal_atomic_percent": {"Fe": 56.0, "P": 18.0, "Si": 16.0, "Ta": 10.0}, "how_its_cells_were_made": "The learned potential PET-OMat-S 1.0 cooled 4 melts of about 100 atoms (starting temperature 1900 to 2100 K) at 21 to 23 K/ps, with its pressure corrected to DFT's, to 45% of their starting temperature, and then to 300 K in a few ps. VASP, in r²SCAN at one k-point, with collinear spin from a ferromagnetic start, then relaxed each glass's atoms and volume at 0 K. So fast a quench leaves more disorder than a real glass has, and the composition may really crystallise or unmix.", "cell": "Number 2 of 4. One cell's values scatter about the glass's.", "atoms_in_the_cell": {"Fe": 56, "P": 18, "Si": 16, "Ta": 10}, "structure": {"method": "A learned potential's quench, relaxed in r²SCAN by VASP.", "cubic_cell_side_angstrom": 10.753, "positions_angstrom": {"Fe": [[6.68, 8.52, 10.14], [7.52, 1.64, 6.59], [8.02, 8.12, 5.99], [7.34, 8.98, 1.82], [0.73, 1.6, 7.6], [4.92, 0.13, 5.19], [3.01, 7.42, 3.21], [3.82, 6.93, 5.41], [10.42, 3.14, 9.39], [1.47, 2.4, 3.33], [5.64, 10.49, 2.78], [3.5, 4.67, 0.18], [9.63, 10.56, 1.21], [9.73, 1.53, 5.24], [1.53, 4.09, 7.61], [7.03, 1.22, 4.14], [9.76, 8.22, 2.12], [4.82, 6.66, 10.15], [2.07, 4.79, 5.22], [6.13, 4.28, 3.79], [2.4, 2.39, 9.57], [2.32, 6.34, 9.27], [0.95, 8.88, 3.76], [1.12, 0.32, 5.37], [2.58, 9.01, 5.55], [9.23, 1.97, 2.8], [3.11, 1.94, 5.29], [6.22, 2.33, 2.0], [10.31, 3.94, 3.96], [6.25, 0.17, 0.16], [9.31, 10.53, 6.98], [1.19, 9.77, 7.75], [4.69, 5.85, 1.9], [10.55, 3.88, 1.34], [2.31, 8.85, 10.45], [5.49, 8.62, 6.11], [1.44, 0.46, 0.89], [8.34, 10.47, 9.75], [7.8, 6.41, 9.85], [4.16, 3.42, 2.21], [8.23, 5.52, 4.54], [7.82, 3.7, 8.82], [4.26, 4.25, 6.07], [9.97, 7.33, 4.56], [3.79, 4.44, 8.65], [5.12, 6.25, 7.53], [4.38, 0.69, 8.94], [5.88, 7.22, 3.56], [1.11, 7.1, 6.69], [6.62, 4.61, 0.7], [2.74, 10.33, 3.14], [6.56, 10.01, 7.93], [10.63, 0.36, 9.5], [7.78, 6.01, 7.45], [6.71, 4.07, 6.65], [10.32, 5.61, 8.63]], "P": [[4.45, 8.92, 4.06], [4.26, 1.46, 3.3], [9.69, 6.28, 6.43], [3.99, 5.09, 3.89], [6.58, 7.76, 8.06], [7.66, 0.45, 2.05], [10.58, 1.81, 0.6], [4.63, 9.49, 9.94], [2.18, 0.19, 9.42], [0.89, 7.91, 8.89], [5.98, 4.89, 9.02], [0.89, 9.17, 1.46], [7.15, 10.3, 5.7], [8.86, 8.52, 0.11], [2.94, 5.9, 7.18], [8.05, 7.74, 3.58], [2.78, 6.85, 0.85], [1.2, 6.57, 4.21]], "Si": [[6.67, 1.43, 8.81], [1.3, 4.48, 10.15], [9.07, 1.68, 8.3], [0.94, 2.84, 5.6], [8.21, 4.09, 2.35], [6.6, 6.9, 1.12], [8.07, 3.16, 4.73], [3.22, 0.15, 6.9], [10.11, 5.95, 2.62], [5.52, 2.45, 5.43], [0.36, 0.4, 3.05], [3.68, 2.45, 7.59], [2.22, 2.81, 1.08], [9.08, 4.74, 10.6], [6.15, 6.12, 5.56], [10.67, 9.05, 5.93]], "Ta": [[9.54, 3.83, 6.78], [4.6, 8.6, 1.48], [5.16, 2.82, 10.29], [9.25, 8.27, 8.42], [3.85, 0.66, 0.86], [3.64, 8.41, 7.94], [1.88, 5.05, 2.37], [0.15, 6.8, 0.25], [8.21, 2.21, 0.19], [9.03, 10.0, 4.05]]}}, "density": {"method": "The volume that VASP's r²SCAN gave after the learned potential's quench.", "known_error": "Against 31 measured amorphous metals it was 3% high on average, and its root-mean-square error in a change was 9%.", "g_per_cm3": 7.94}}